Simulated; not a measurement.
{"formula": "Y2CrN4", "space_group": "P2_1/m", "property": "Seebeck coefficient against doping and temperature", "of": {"carriers": "electrons"}, "method": {"name": "Boltzmann equation at a constant relaxation time, on r²SCAN's bands with spin–orbit coupling", "program": "The DFT code and BoltzTraP2 26.3.1", "known_error": "In our only tests with gaps over 1 eV in r²SCAN, on three oxides and TiCoSb, whose gaps reach 2.2 eV, it fell short of all 14 measured coefficients, typically by a third."}, "notes": ["BoltzTraP2 interpolated the bands from 315 k-points that symmetry leaves distinct, and misses further points near the edges by about 1 meV.", "Each mass is that of one parabolic band with as many electrons and the same conductivity or Seebeck coefficient.", "The values without an axis are for grains of all orientations side by side. In so low a symmetry the axes are the conductivity's principal ones, which are found anew at each doping and temperature.", "While one sign of carrier conducts, the coefficient depends on how the relaxation time changes with energy, and not on its length. The second set of values has scattering in proportion to the density of states, which in doped crystals missed measurements by more, nearly always falling short, and sometimes had the wrong sign.", "The highest power factor is sought among the dopings of 10¹⁷ to 10²¹ per cm³ that give the coefficient the carriers' own sign, and leave the Fermi level within 0.5 eV of the gap.", "Doping only moves the Fermi level in the static crystal's bands, which is crude at 10²¹ per cm³. Phonon drag and polarons are left out, and whether the crystal can be so doped or so heated isn't calculated.", "The remaining notes are on the crystal's structure and ground state.", "The gap in r²SCAN is typically 20 to 30% too narrow, by our tests."], "structure": {"cell": {"a": 5.474, "b": 5.429, "c": 6.606, "beta": 108.14}, "sites": [["Y", "2e", 0.2003, 0.25, 0.0369], ["Y", "2e", 0.273, 0.25, 0.5641], ["Cr", "2e", 0.7557, 0.25, 0.1989], ["N", "2e", 0.5513, 0.25, 0.3521], ["N", "2e", 0.586, 0.25, 0.936], ["N", "4f", 0.0323, 0.5055, 0.7427]], "relaxed_in": "r²SCAN", "starting_structure": "a calculated one from the Alexandria database"}, "values": {"net_doping_per_cm3": [1e+18, 1e+19, 1e+20, 1e+21], "seebeck_coefficient_microvolt_per_K": {"300 K": [-590, -392, -199, -52], "600 K": [-667, -469, -273, -96], "900 K": [-708, -513, -316, -130]}, "seebeck_coefficient_with_scattering_by_density_of_states_microvolt_per_K": {"300 K": [-558, -360, -171, -32], "600 K": [-632, -434, -238, -63], "900 K": [-669, -473, -276, -88]}, "seebeck_coefficient_by_axis_microvolt_per_K": {"best conducting": {"300 K": [-582, -384, -191, -48], "600 K": [-658, -460, -264, -89], "900 K": [-695, -502, -305, -118]}, "second": {"300 K": [-595, -397, -203, -52], "600 K": [-670, -471, -274, -94], "900 K": [-710, -513, -315, -128]}, "third": {"300 K": [-612, -413, -218, -66], "600 K": [-694, -495, -298, -118], "900 K": [-740, -544, -347, -158]}}, "conductivity_over_relaxation_time_1e18_per_ohm_m_s": {"300 K": [0.017, 0.17, 1.7, 17], "600 K": [0.017, 0.17, 1.7, 16], "900 K": [0.016, 0.16, 1.6, 15]}, "conductivity_over_relaxation_time_by_axis_1e18_per_ohm_m_s": {"best conducting": {"300 K": [0.026, 0.26, 2.6, 22], "600 K": [0.025, 0.25, 2.4, 21], "900 K": [0.022, 0.22, 2.2, 19]}, "second": {"300 K": [0.019, 0.19, 1.9, 20], "600 K": [0.019, 0.19, 1.9, 18], "900 K": [0.018, 0.18, 1.8, 17]}, "third": {"300 K": [0.006, 0.061, 0.64, 8.4], "600 K": [0.0072, 0.073, 0.74, 8.6], "900 K": [0.0079, 0.079, 0.79, 8.4]}}, "undoped_seebeck_coefficient_microvolt_per_K": {"900 K": -26}, "undoped_seebeck_coefficient_with_scattering_by_density_of_states_microvolt_per_K": {"900 K": -166}, "undoped_seebeck_coefficient_by_axis_microvolt_per_K": {"best conducting": {"900 K": 198}, "second": {"900 K": -446}, "third": {"900 K": -156}}, "undoped_conductivity_over_relaxation_time_1e18_per_ohm_m_s": {"900 K": 0.0013}, "undoped_conductivity_over_relaxation_time_by_axis_1e18_per_ohm_m_s": {"best conducting": {"900 K": 0.0023}, "second": {"900 K": 0.001}, "third": {"900 K": 0.00059}}, "undoped_carriers_of_each_sign_per_cm3": {"900 K": 4.2e+16}, "fermi_level_above_the_conduction_band_bottom_eV": {"300 K": [-0.12, -0.06, 0.01, 0.17], "600 K": [-0.28, -0.16, -0.03, 0.16], "900 K": [-0.47, -0.29, -0.1, 0.14]}, "conductivity_mass_in_electron_masses": {"300 K": [1.7, 1.6, 1.6, 1.7], "600 K": [1.7, 1.7, 1.7, 1.8], "900 K": [1.7, 1.7, 1.8, 1.9]}, "seebeck_mass_in_electron_masses": {"300 K": [2.1, 2.1, 2.1, 1.8], "600 K": [1.9, 1.9, 1.9, 1.7], "900 K": [1.8, 1.8, 1.8, 1.7]}, "highest_power_factor_over_relaxation_time_1e10_W_per_m_K2_s": {"300 K": 7.4, "600 K": 17, "900 K": 26}, "doping_at_that_power_factor_per_cm3": {"300 K": 2e+20, "600 K": 4e+20, "900 K": 6e+20}, "seebeck_coefficient_at_that_power_factor_microvolt_per_K": {"300 K": -146, "600 K": -155, "900 K": -164}, "gap_of_these_bands_eV": 1.45}, "ground_state": {"method": "r²SCAN", "program": "dft", "energy_above_hull_meV_per_atom": 75, "magnetic_order": "none"}, "notes_on_the_results": {"notes": ["The bands have a gap of 1.45 eV, against a gap of 1.45 eV without spin–orbit coupling.", "Within 0.3 eV of their bottom, the conduction bands have minima at Γ (one valley).", "The undoped values hang on the gap, and the coefficient above all on the assumption that electrons and holes have the same relaxation time. At 900 K they hold only for a perfect crystal, since a real one's defects can outnumber so few carriers. At 300 and 600 K the gap is too wide for the sums to give them."]}, "run_times": {"this_property": ["r²SCAN+SOC single point with band energies, 3 runs (14 atoms, 60 k-points): from 16 s (bands at 110 k-points) to 37 s (bands at 175 k-points) on 16 vCPUs (AMD EPYC), summing to 72 s.", "BoltzTraP2, band interpolation and Boltzmann transport (14 atoms, 11 bands, 315 irreducible k-points): 8 s on 4 vCPUs (AMD EPYC).", "BoltzTraP2, band interpolation and search for valleys (14 atoms, 11 bands, 315 irreducible k-points): 4 s on 4 vCPUs (AMD EPYC).", "Together these used 20 vCPU-minutes."]}}